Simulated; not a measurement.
{"what": "The passage of one Nb atom through monolayer 1H-MoSe₂ with one Mo vacancy.", "series": ["Metals through monolayer 1H-MoSe₂ with one Mo vacancy (the metal changes)", "Nb through openings in monolayer 1H-MoSe₂ (the opening changes)", "Nb through sheets with one metal vacancy (the sheet changes)"], "method": "Plane-wave PAW DFT in our DFT code, with a smooth cutoff about 450 eV, Gaussian smearing of 0.01 eV, a dipole correction and a search for lower electronic states at each minimum and top. Structures, and every value that names no other method, are from r²SCAN+rVV10 on Γ alone, at its own lattice constant. The values of HSE06+rVV10, rev-vdW-DF2, RPBE are single points at those structures, and not their own minima or saddles. HSE06's rVV10 has our DFT code's own fitted damping. RPBE has no dispersion. Each value under energies includes the change that r²SCAN+rVV10 gave on a Γ-centred 3×3 k-mesh. The periodic cell is neutral, with one guest, and the sheet free-standing, with no substrate, metal film or field. Energies are static, with no zero-point or thermal terms, and with collinear spin and no spin–orbit coupling.", "search": "The learned potential PET-MAD-S 1.6 proposed the structures: it dropped the atom on up to ten spots of each face (or of one, where they're alike) and put it at 16 random places in the sheet, all within 2.5 Å of the defect's middle, and relaxed 3 ways through, of which 1 had its minima relaxed in DFT. The minima and tops given here were then relaxed in r²SCAN+rVV10, with every atom free and the cell fixed, the tops by a climbing elastic band. The atom was also dropped into the widest channel in r²SCAN+rVV10 itself. The path is the lowest over all those hops, which may be joined through copies by symmetry. Hops that looked far lower than the highest weren't climbed. No path was tried on which the atom stays behind in place of one of the sheet's, so a lower route may exist.", "lab_check": "The barriers are unchecked, as we found no measured one for a metal's passage through a known opening. Against related measurements, mostly on supported sheets or bulk crystals, r²SCAN+rVV10 missed two of our marks. Taking a top under the free atom's energy plus 0.3 eV as passable, it gave 4 of 5 reported outcomes (3 of them inferred with DFT's help), but not the only one that was blocked, Au at bilayer silica. For K on graphene it gave a binding 46% (0.46 eV) stronger, and a height just over 7% lower, than those on graphite, against marks of 25% and 7%. It met our marks on 6 bond lengths in graphene's holes (1.2% off on average; 4 are EXAFS fits of N-doped carbon powders) and on adatoms' sites and magnetism (5 of 6 right, but not Co's site).", "known_errors": "The search can miss a lower path or minimum. A second one, with other random starts and twice the effort, moved 5 of 58 random cases' barriers by over 0.1 eV: one down by 0.4 eV (53%), and four up by 8 to 14%. Another learned potential led DFT to a barrier over 0.1 eV lower in 2 of 27 (by 4 to 5%), and to such a deeper minimum in 1 of 28 (by 7% of its binding). Cells about twice as large moved 10 barriers by 0.05 eV on average (1.5% of their mean, but 45% of the smallest), and their binding energies by up to 7%, though the cases that depend most on the k-mesh weren't among them. In 4 cases VASP, on the same structures, differed by up to 0.02 eV in the barrier (at most 8%) and up to 0.13 eV in the binding energy (29% of that one).", "definitions": "A minimum counts if the guest has pulled none of the sheet's atoms from its place and lies within 3.3 Å of the defect's axis, or else only where no other was found. A landing is the lowest such one that an atom dropped from that side relaxed into, which can lie within the sheet, or at which the proposed paths stopped at over 2.2 Å from the middle on that side, if the way from there has the same top. A barrier is the path's top over that landing, so it leaves out the energy to get away again afterwards. The binding energy is the free atom's and the empty sheet's, less that of the deepest minimum that counts, which needn't lie on the path. A height is over the sheet's middle plane, as that lies about the atom. The solid metal is bcc Nb.", "empty_sheet": {"cell": "Mo26Se54", "unstrained_lattice_constant_A": 3.304, "faces_are_alike": true, "widest_straight_channel_radius_to_the_nuclei_A": 1.9, "cell_moment_muB": {"r²SCAN+rVV10": 4.0, "HSE06+rVV10": 4.0, "rev-vdW-DF2": 4.0, "RPBE": 4.0}, "highest_filled_and_lowest_empty_level_from_the_upper_vacuum_eV": {"r²SCAN+rVV10": [-5.33, -4.96], "HSE06+rVV10": [-5.62, -4.79]}, "about": "This is the lowest form that was found from starts near the plain cut. One whose atoms have hopped to other sites could be lower.", "largest_move_as_the_opening_relaxed_A": 0.11}, "free_atom_moment_muB": {"r²SCAN+rVV10": 5.0, "HSE06+rVV10": 5.0, "rev-vdW-DF2": 5.0, "RPBE": 5.0}, "outcome": "From above the atom relaxes as far as it does from below, so no barrier was found on the way in. What holds it back is the depth of its minimum. Another drop stopped further out, at a height of 2.3 Å and 7.5 eV higher in r²SCAN+rVV10, and the hop in from there wasn't climbed. In r²SCAN+rVV10 the opening holds the atom 11.1 eV more tightly than the perfect sheet does, so getting away costs more than passing.", "energies": {"barrier_from_above_eV": {"r²SCAN+rVV10": 0.0}, "binding_energy_eV": {"r²SCAN+rVV10": 13.33, "HSE06+rVV10": 13.92, "rev-vdW-DF2": 13.53, "RPBE": 12.41}, "deepest_minimum_over_the_solid_metal_eV": {"r²SCAN+rVV10": -6.57}, "deepest_minimum_over_an_adatom_on_the_perfect_sheet_eV": {"r²SCAN+rVV10": -11.14, "HSE06+rVV10": -11.66, "rev-vdW-DF2": -11.07, "RPBE": -10.71}}, "agreement": {"binding_energy": "The 4 functionals span 1.51 eV (11% of r²SCAN+rVV10's value), and agree on the sign."}, "landing_from_above": {"height_A": -0.0, "nearest_neighbours_A": {"Se": [2.56, 2.56, 2.58, 2.58, 2.58, 2.58], "Mo": [3.29, 3.29, 3.33, 3.33, 3.37, 3.37]}, "guest_hirshfeld_moment_muB": 0.08, "guest_bader_charge_e": 1.52, "largest_move_of_a_sheet_atom_A": 0.15, "cell_moment_muB": {"r²SCAN+rVV10": 1.0, "HSE06+rVV10": 1.0, "rev-vdW-DF2": 1.0, "RPBE": 1.0}, "highest_filled_and_lowest_empty_level_from_the_upper_vacuum_eV": {"r²SCAN+rVV10": [-5.57, -5.43], "HSE06+rVV10": [-5.8, -5.41]}}, "structures": {"about": "Cartesian positions in Å, from r²SCAN+rVV10, of the guest and of 24 of the sheet's atoms about its way.", "cell": [[14.866, 8.583, 0.0], [-14.866, 8.583, 0.0], [0.0, 0.0, 17.0]], "empty": ["Mo 3.31 0.01 0.00", "Se 4.94 -0.96 1.66", "Se 4.94 -0.96 -1.66", "Se -3.25 1.88 1.64", "Se -3.25 1.88 -1.64", "Se 1.57 -0.91 1.59", "Se 1.57 -0.91 -1.59", "Mo -1.61 2.92 0.00", "Se 0.03 1.91 1.59", "Se 0.03 1.91 -1.59", "Mo 1.69 2.92 0.00", "Se 3.31 1.91 1.66", "Se 3.31 1.91 -1.66", "Mo -1.68 -2.93 0.00", "Se 0.00 -3.82 1.66", "Se 0.00 -3.82 -1.66", "Mo 1.65 -2.88 0.00", "Se 3.30 -3.80 1.66", "Se 3.30 -3.80 -1.66", "Se -4.98 -0.98 1.67", "Se -4.98 -0.98 -1.67", "Mo -3.33 -0.07 0.00", "Se -1.64 -0.98 1.59", "Se -1.64 -0.98 -1.59"], "landing_from_above": ["Nb -0.02 -0.01 0.00", "Mo 3.35 -0.02 0.00", "Se 4.98 -0.96 1.67", "Se 4.98 -0.96 -1.67", "Se -3.31 1.91 1.66", "Se -3.31 1.91 -1.66", "Se 1.69 -0.97 1.67", "Se 1.69 -0.97 -1.67", "Mo -1.67 2.88 0.00", "Se 0.00 1.95 1.67", "Se 0.00 1.95 -1.67", "Mo 1.65 2.91 0.00", "Se 3.30 1.90 1.65", "Se 3.30 1.90 -1.65", "Mo -1.66 -2.87 0.00", "Se 0.00 -3.82 1.66", "Se 0.00 -3.82 -1.66", "Mo 1.66 -2.88 0.00", "Se 3.31 -3.83 1.66", "Se 3.31 -3.83 -1.66", "Se -4.96 -0.96 1.66", "Se -4.96 -0.96 -1.66", "Mo -3.31 0.00 0.00", "Se -1.69 -0.98 1.69", "Se -1.69 -0.98 -1.69"]}, "run_times": ["relaxation with r²SCAN+rVV10 in our DFT code (3 atoms): 7 s on 8 vCPUs (AMD EPYC).", "starting structures, relaxed by the learned potential PET-MAD-S 1.6 (80 atoms): 45 s on 4 vCPUs (AMD EPYC).", "r²SCAN+rVV10 relaxations in our DFT code, with searches for lower electronic states, 25 runs (80 to 81 atoms): 198 to 2,047 s each on 16 vCPUs (AMD EPYC, Intel Xeon).", "a search for resting places and paths, by the learned potential PET-MAD-S 1.6 (81 atoms): 174 s on 8 vCPUs (Intel Xeon).", "single points in our DFT code, with searches for lower electronic states, by r²SCAN+rVV10, rev-vdW-DF2, RPBE, 3 runs (1 to 81 atoms): 61 to 1,994 s each on 16 vCPUs (AMD EPYC, Intel Xeon).", "HSE06+rVV10 single point in our DFT code, started from r²SCAN+rVV10's, with searches for lower electronic states (81 atoms): 54 s on one H100.", "HSE06+rVV10 single point in our DFT code, started from r²SCAN+rVV10's, with searches for lower electronic states, 2 runs (1 to 80 atoms): 25 to 81 s each on one H200.", "r²SCAN+rVV10 relaxation of the solid metal in our DFT code (1 atoms): 9 s on 8 vCPUs (AMD EPYC)."]}